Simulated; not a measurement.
{"formula": "La3Au8Sn3", "space_group": "C2/m", "property": "relaxed structure and formation energy", "method": {"name": "r²SCAN", "program": "dft", "known_error": "On alloys and other crystals with few anions or none in our tests, it missed measured formation enthalpies by 0.05 eV per atom and volumes by 1.5% on average. Its competing phases and elements may have used any of our builds. Put on one zero, their energies agreed within 0.13 meV per atom in nine of ten, but about one magnetic run in fifty ended in another state."}, "notes": ["A learned potential took the relaxation's first steps, and DFT finished it. No distortion of lower symmetry was looked for, except any that an order of spins or orbitals brings, so the crystal may be unstable against one.", "The values with spin–orbit coupling rest on a further run, with no atom moved. All the others leave it out.", "The hull is built from a list of measured and predicted phases of these elements, in the same method. Most of those were relaxed by a learned potential and then loosely by DFT, which in a few left the potential's cell as it was.", "In our tests the cohesive energies of 22 transition metals missed by 0.4 eV per atom on average, and a compound carries its elements' errors in proportion.", "The states at the Fermi level are averaged over about 0.1 eV.", "A label such as La1 counts that element's sites, in the structure's order.", "The formation energy is relative to double hcp La, fcc Au and grey Sn.", "Our list of phases has no other structure of this formula, so none was compared.", "r²SCAN puts grey tin, the reference for Sn, about 0.1 eV per atom too far below white tin, the metal (against the real difference in Mehl et al., arXiv:2010.07168). So a metal's formation energy can be about 0.1 eV too high for each Sn atom, as our fit to measured intermetallics also finds, with a wide scatter. That changes its energy above the hull only where elemental Sn is a competing phase."], "structure": {"cell": {"a": 16.814, "b": 4.781, "c": 9.496, "beta": 122.72}, "sites": [["La", "2a", 0, 0, 0], ["La", "4i", 0.3005, 0, 0.2813], ["Au", "4i", 0.1345, 0, 0.8558], ["Au", "4i", 0.1426, 0, 0.4265], ["Au", "4i", 0.3497, 0, 0.984], ["Au", "4i", 0.4966, 0, 0.6771], ["Sn", "2c", 0, 0, 0.5], ["Sn", "4i", 0.3347, 0, 0.6904]], "relaxed_in": "r²SCAN", "before_relaxation": {"source": "a calculated one from the Alexandria database", "space_group": "C2/m", "cell": {"a": 16.911, "b": 4.831, "c": 9.524, "beta": 122.75}, "sites": [["La", "2a", 0, 0, 0], ["La", "4i", 0.3005, 0, 0.2837], ["Au", "4i", 0.136, 0, 0.8554], ["Au", "4i", 0.1422, 0, 0.4255], ["Au", "4i", 0.3463, 0, 0.9824], ["Au", "4i", 0.4977, 0, 0.6793], ["Sn", "2c", 0, 0, 0.5], ["Sn", "4i", 0.3351, 0, 0.6912]]}}, "values": {"formation_energy_eV_per_atom": -0.694, "energy_above_hull_meV_per_atom": 11, "cohesive_energy_eV_per_atom": 4.19, "band_gap_eV": 0.0, "states_at_fermi_level_per_eV_per_atom": 0.38, "unenhanced_sommerfeld_coefficient_mJ_per_K2_per_mol_of_atoms": 0.9, "density_g_per_cm3": 12.14, "volume_Å3_per_atom": 22.94, "magnetic_order": "none", "formation_energy_with_spin_orbit_eV_per_atom": -0.703, "band_gap_with_spin_orbit_eV": 0.0, "states_at_fermi_level_with_spin_orbit_per_eV_per_atom": 0.38, "dimensions_of_bonding": 3, "is_polar": false, "nearest_neighbours_Å": {"Au–Sn": 2.66, "Au–Au": 2.77, "La–Au": 3.18}, "neighbours": {"La1": "12 Au (8 at 3.22 to 3.42 and 4 at 3.86 Å) and 4 Sn at 3.64 Å", "La2": "11 Au at 3.18 to 3.59 Å and 5 Sn (2 at 3.41, 1 at 3.61 and 2 at 3.71 Å)", "Au1": "5 Au (2 at 2.77, 2 at 3.12 and 1 at 3.13 Å), 1 Sn at 2.88 Å and 4 La (2 at 3.18, 1 at 3.22 and 1 at 3.45 Å)", "Au2": "4 Sn (2 at 2.75, 1 at 2.82 and 1 at 2.84 Å), 2 Au at 3.11 Å and 4 La (2 at 3.39, 1 at 3.41 and 1 at 3.59 Å)", "Au3": "1 Sn at 2.66 Å, 4 Au (2 at 2.77, 1 at 2.84 and 1 at 3.13 Å) and 5 La (1 at 3.34, 2 at 3.40 and 2 at 3.42 Å)", "Au4": "3 Sn (1 at 2.79 and 2 at 2.94 Å), 6 Au at 2.84 to 3.43 Å and 4 La (1 at 3.21, 1 at 3.41 and 2 at 3.86 Å)", "Sn1": "8 Au (2 at 2.84, 2 at 2.88 and 4 at 2.94 Å) and 4 La at 3.71 Å", "Sn2": "5 Au at 2.66 to 2.82 Å and 5 La (2 at 3.41, 1 at 3.61 and 2 at 3.64 Å)"}, "shortest_distances_of_other_pairs_Å": {"Sn–Sn": 3.97}, "lowest_mixture_of_other_formulas": [{"formula": "LaAu2Sn2", "space_group": "P2_1/m", "share_of_atoms": 0.49, "formation_energy_eV_per_atom": -0.669, "structure_is_from": "our own calculations"}, {"formula": "La14Au51", "space_group": "P-6", "share_of_atoms": 0.455, "formation_energy_eV_per_atom": -0.712, "structure_is_from": "the Materials Project"}, {"formula": "LaAuSn", "space_group": "P6_3mc", "share_of_atoms": 0.055, "formation_energy_eV_per_atom": -0.956, "structure_is_from": "the Materials Project"}], "energy_above_that_mixture_meV_per_atom": 11}, "notes_on_the_results": {"notes": ["No lower state came from starting with parallel or opposed spins."]}, "run_times": {"relaxation_and_ground_state": ["The learned potential PET-MAD, first guess at the structure, which DFT may not use (14 atoms): 18 s on 4 vCPUs (Intel Xeon).", "r²SCAN single point, 2 runs (14 atoms): 19 s (120 k-points, light settings) and 21 s (36 k-points, spin-polarised) on 4 vCPUs (AMD EPYC).", "r²SCAN single point, 10 runs: from 9 s (14 atoms, 128 k-points, light settings) to 32 s (28 atoms, 64 k-points, spin-polarised, light settings) on 16 vCPUs (AMD EPYC), summing to 3.3 min.", "r²SCAN relaxation, 2 runs (14 atoms): 28 s (135 k-points, 7 steps) and 33 s (288 k-points, 5 steps) on 16 vCPUs (AMD EPYC).", "r²SCAN single point with band energies (14 atoms, 135 k-points, bands at 218 k-points): 29 s on 16 vCPUs (AMD EPYC).", "r²SCAN single point with density of states (14 atoms, 72 k-points, 576-point k-mesh for the density of states): 17 s on 16 vCPUs (AMD EPYC).", "r²SCAN+SOC single point with density of states (14 atoms, 72 k-points, 576-point k-mesh for the density of states): 76 s on 16 vCPUs (AMD EPYC).", "Together these used 1.8 vCPU-hours."]}}